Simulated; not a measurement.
{"formula": "LiAgPb2F6", "space_group": "R-3", "property": "relaxed structure and formation energy", "method": {"name": "r²SCAN", "program": "dft", "known_error": "On oxides and halides in our tests, it missed measured formation enthalpies by 0.07 eV per atom and volumes by 1% on average. Its competing phases and elements may have used any of our builds. Put on one zero, their energies agreed within 0.13 meV per atom in nine of ten, but about one magnetic run in fifty ended in another state."}, "notes": ["The values with spin–orbit coupling rest on a further run, with no atom moved. All the others leave it out. In our tests on four compounds of Pb, formation energies lay 0.12 eV per atom below measured enthalpies on average without the coupling, and 0.03 below with it.", "The hull is built from a list of measured and predicted phases of these elements, in the same method. Most of those were relaxed by a learned potential and then loosely by DFT, which in a few left the potential's cell as it was.", "In our tests the cohesive energies of 22 transition metals missed by 0.4 eV per atom on average, and a compound carries its elements' errors in proportion.", "Without spin–orbit coupling, which lowers free atoms of Tl, Pb, Bi and Po, the cohesive energy is too high.", "The formation energy is relative to bcc Li, fcc Ag, fcc Pb and F₂ molecules.", "Our list of phases has no other structure of this formula, so none was compared.", "r²SCAN puts Cu's and Ag's filled d levels too high, so such a compound's gap is typically 1 to 2 eV too narrow, and can close.", "With spin–orbit coupling a gap in r²SCAN is usually too narrow, so it needn't be nearer the real one than the gap without."], "structure": {"cell": {"a": 6.245, "c": 13.021}, "sites": [["Li", "3a", 0, 0, 0], ["Ag", "3b", 0, 0, 0.5], ["Pb", "6c", 0, 0, 0.2324], ["F", "18f", 0.0329, 0.2672, 0.0961]], "relaxed_in": "r²SCAN", "before_relaxation": {"source": "a calculated one from the Alexandria database", "space_group": "P-1", "cell": {"a": 5.831, "b": 5.84, "c": 5.846, "alpha": 65.86, "beta": 65.08, "gamma": 66.3}, "sites": [["Li", "1a", 0, 0, 0], ["Ag", "1h", 0.5, 0.5, 0.5], ["Pb", "2i", 0.2268, 0.2269, 0.2257], ["F", "2i", 0.1301, 0.3351, 0.8229], ["F", "2i", 0.1764, 0.8764, 0.664], ["F", "2i", 0.3291, 0.8307, 0.1228]]}}, "values": {"formation_energy_eV_per_atom": -2.37, "energy_above_hull_meV_per_atom": 30, "cohesive_energy_eV_per_atom": 3.91, "band_gap_eV": 3.66, "gap_is_direct": false, "least_direct_gap_eV": 3.68, "density_g_per_cm3": 7.28, "volume_Å3_per_atom": 14.66, "magnetic_order": "none", "formation_energy_with_spin_orbit_eV_per_atom": -2.299, "band_gap_with_spin_orbit_eV": 3.35, "least_direct_gap_with_spin_orbit_eV": 3.42, "dimensions_of_bonding": 3, "is_polar": false, "nearest_neighbours_Å": {"Li–F": 2.01, "Pb–F": 2.37, "Ag–F": 2.43}, "neighbours": {"Li": "6 F at 2.01 Å [LiF₆ octahedron, angles 85 to 95°]", "Ag": "6 F at 2.43 Å", "Pb": "6 F (3 at 2.37 and 3 at 2.52 Å)", "F": "1 Li at 2.01 Å, 2 Pb at 2.37 and 2.52 Å and 1 Ag at 2.43 Å"}, "shortest_distances_of_other_pairs_Å": {"Li–Pb": 3.03, "Ag–Pb": 3.48, "Pb–Pb": 3.99}, "lowest_mixture_of_other_formulas": [{"formula": "PbF2", "space_group": "Fm-3m", "share_of_atoms": 0.6, "formation_energy_eV_per_atom": -2.557, "structure_is_from": "the Materials Project"}, {"formula": "AgF", "space_group": "P6_3/mmc", "share_of_atoms": 0.2, "formation_energy_eV_per_atom": -1.159, "structure_is_from": "our own calculations"}, {"formula": "LiF", "space_group": "Fm-3m", "share_of_atoms": 0.2, "formation_energy_eV_per_atom": -3.171, "structure_is_from": "the Materials Project"}], "energy_above_that_mixture_meV_per_atom": 30}, "notes_on_the_results": {"notes": ["DFT reaches this structure both by itself and after a learned potential has taken the relaxation's first steps. No distortion of lower symmetry was looked for, except any that an order of spins or orbitals brings, so the crystal may be unstable against one.", "The crystal's relaxation began in space group P-1 with 10 atoms in the primitive cell, and ended within 0.03 Å of the higher symmetry of space group R-3.", "Through its 6 F, Li shares faces with 2 Pb, and corners with 6 Ag and 6 Pb. Through its 6 F, Ag shares edges with 6 Pb, and corners with 6 Li. Through its 6 F, Pb shares a face with 1 Li, edges with 3 Ag and 3 Pb, and corners with 3 Li.", "The AgF in the mixture lies 20 meV per atom below a measured form, which is in space group Fm-3m (COD 9008598).", "No moments survive from a start with parallel spins.", "The band gap is indirect, from Γ to the zone-boundary point k = (0, 0.5, 1). The least direct gap lies at the zone-boundary point k = (0, 0.5, 1). Here k is in the reciprocal axes of the conventional cell."]}, "run_times": {"relaxation_and_ground_state": ["The learned potential PET-MAD, first guess at the structure, which DFT may not use (10 atoms): 8 s on 4 vCPUs (AMD EPYC).", "r²SCAN single point, 4 runs (10 atoms): from 8 s (50 k-points) to 30 s (4×4×4 k-mesh, spin-polarised) on 4 vCPUs (Intel Xeon), summing to 89 s.", "r²SCAN relaxation, 2 runs (10 atoms): 12 s (4×4×4 k-mesh, 8 steps) and 15 s (48 k-points, 6 steps) on 16 vCPUs (Intel Xeon).", "r²SCAN single point with band energies, 2 runs (10 atoms, 4×4×4 k-mesh): 11 s (bands at 31 k-points) and 13 s (bands at 71 k-points) on 4 vCPUs (Intel Xeon).", "r²SCAN+SOC single point with band energies (10 atoms, 50 k-points, bands at 10 k-points): 16 s on 4 vCPUs (Intel Xeon).", "r²SCAN+SOC single point with band energies (10 atoms, 50 k-points, with a search for the band edges over many further k-points): 7 s on 16 vCPUs (Intel Xeon).", "Together these used 18 vCPU-minutes."]}}